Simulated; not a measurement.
{"fragment": "Si2Cl6", "formula": "Si2Cl6", "covered_by": "CH2CHCH2*, 4 in the cell, or 2.5 a nm²", "face": "IrSi(011)", "about": "Part of a network of reactions for the thermal atomic layer deposition of IrSi on itself. The slab was cut from the crystal at rev-vdW-DF2's lattice (a = 5.556, b = 3.295, c = 6.265 Å), and is 7.4 Å thick, with its lowest 50% of atoms held and Si outermost. In rev-vdW-DF2 it had the lowest surface energy, by only 1 to 3%, of 38 endings of 9 low-index faces that aren't polar, each in its smallest cell, at chemical potentials midway between those of the film's equilibria with its two neighbouring solids. In rev-vdW-DF2's tests of this slab with Cl, CO and an adatom, a finer k-mesh than the energies' moved an energy of adsorption by up to 0.03 eV (1.6%), and more held layers by 0.07 eV (4.1%), where the percentages are of those energies' mean size.", "method": "Plane-wave PAW DFT in our DFT code. rev-vdW-DF2 made the structures and vibrations, from starts that learned potentials proposed, and r²SCAN+rVV10, optB88-vdW and RPBE are single points on those structures. optB88-vdW is close kin to rev-vdW-DF2, so their agreement shows little. RPBE has no dispersion, so it binds large fragments too weakly, to the slab and to each other. A star marks what is adsorbed. Energies are electronic, with no zero-point energy unless they say so. PET-MAD ran with D3 dispersion. The slab is Ir48Si48, with its lowest 48 atoms held, in a cell of 1.57 nm² by 27.5 Å, with a dipole correction. Its k-mesh is 2×2 shifted for structures and 2×2 shifted for energies, which are extrapolated from a Gaussian smearing of 0.2 eV. Each energy had a search for lower electronic states. rev-vdW-DF2's also tested for a magnet, and the other methods have spin only where it found one. In a bond or a structure the slab's atoms are marked (s) and the layer's (l), and z is from the slab's highest atom under the layer alone. Atoms count as bonded within 1.22 times the sum of their covalent radii plus 0.1 Å, and hollows of different stacking aren't told apart. Wavenumbers are with the slab held still, so by the reduced mass the stretch of a bond to one of its atoms is too low, by up to about half where that atom is much the lighter. The layer is held still too, so the stretch of a heavy atom's bond to one of its light atoms can be several times too low. The layer's copies are spectators, and whatever the equation names is added to them. Every structure has that same count, which stay whole on the slab but are arranged anew, and its energy is taken against the layer alone, as its own search arranged it, which needn't be the lowest way. What is added can squeeze the spectators into the rest of a small cell, which can cost more than on a wide face at this coverage. Only a metal atom that is added, bare or in a complex, may bond to spectators, and not if one of its ligands is their like. Any other bond to one counts as another species, and so as another step. Whether such a layer would form, or last at a process's temperature, isn't tested here.", "the_layer_alone_in_rev-vdW-DF2": {"copies_by_their_bonds": {"C to 1 Ir; C to 1 Si (×2)": 4}}, "known_errors": ["Against 9 binding energies of H, O and small molecules on Ru, Rh and Ir, derived from measurements, the mean absolute error was 0.33 eV (29% of the mean size) in rev-vdW-DF2, 0.49 (43%) in r²SCAN+rVV10, 0.33 (29%) in optB88-vdW and 0.29 (25%) in RPBE. In rev-vdW-DF2, all of them were too strong. RPBE's error is mostly that of NH₃ and two alkanes, which it binds too weakly or not at all. In rev-vdW-DF2, 7 differences between them of over 0.2 eV (0.61 on average) were 25% off, and 100% had the right sign. So rev-vdW-DF2 missed our pass mark (0.2 eV and 25%, with differences under 50% off and 85% right in sign). Trends between faces are barely tested. No measured case had a halogen, a precursor or a large ligand, or was on Mo or a compound.", "That check is of clean faces. Among spectators only two values were checked, water's binding among O on Ru and CO's barrier to burning among O on Rh (with 0.44 of a layer, against the measured 0.5), and the mean absolute error was 0.18 eV (20% of the mean size) in rev-vdW-DF2, 0.33 (37%) in r²SCAN+rVV10, 0.18 (21%) in optB88-vdW and 0.27 (30%) in RPBE. These are too few for a pass.", "A lower arrangement may exist. A fragment that is no step's reactant has seldom had such a start.", "Of 161 random states and tops on covered faces, a search twice as long from another seed found one lower by over 0.1 eV for 29 (18%), by 1.12 eV at most, and only a higher one for 25. It found one for 1 of the 2 that had none.", "In 14 random cases with no spin in the narrower cells, VASP's r²SCAN+rVV10 gave the saddles' heights over their two ends within 0.008 eV of this program's on average (1.0% of their mean size), and 0.04 eV at worst."], "search": "The learned potential PET-MAD relaxed 56 starts, and then 32 changes to the lowest. The starts brought the free molecule down onto the layer or into a hole in it, or took its poses from the clean face, so a lower form may lie behind a barrier. Another learned potential relaxed the lowest again. DFT relaxed 5 of the proposed structures.", "reaction": "Si2Cl6(g) → Si2Cl6*", "its_energy_eV": {"covered": {"rev-vdW-DF2": -0.52, "r²SCAN+rVV10": -0.57, "optB88-vdW": -0.72, "RPBE": 0.39, "range": "1.11 eV, 202% of their mean size (0.20 eV without RPBE)", "signs": "differ, but only by RPBE's"}, "clean": {"rev-vdW-DF2": -0.56, "r²SCAN+rVV10": -0.66, "optB88-vdW": -0.72, "RPBE": 0.4}}, "rise_from_the_clean_face_eV": {"rev-vdW-DF2": 0.04, "r²SCAN+rVV10": 0.09, "optB88-vdW": 0.0, "RPBE": -0.01, "range": "0.10 eV, of values near zero (0.09 eV without RPBE)", "signs": "too near zero to tell"}, "in_rev-vdW-DF2": {"bonded": "it lies clear of the slab", "bonded_on_the_clean_face": "no bond to the slab", "bonds_to_the_slab_Å": "none, and the nearest contact is 3.53 Å", "own_bonds_Å": {"Cl1–Si2": 2.05, "Si2–Cl3": 2.05, "Si2–Cl4": 2.05, "Si2–Si5": 2.34, "Si5–Cl6": 2.05, "Si5–Cl7": 2.05, "Si5–Cl8": 2.05}, "bader_charge_e": -0.03, "bader_charges_e": {"Cl1": -0.72, "Si2": 2.15, "Cl3": -0.72, "Cl4": -0.72, "Si5": 2.14, "Cl6": -0.72, "Cl7": -0.72, "Cl8": -0.72}, "work_function_eV": {"the_layer_alone": 4.29, "with_it": 4.33}, "wavenumbers_cm-1": "8 15 19 28 33 38 41 59 79 117 118 134 166 166 196 198 229 329 431 560 562 573 576 592", "to_the_nearest_spectators_Å": ["Cl1–H(l) 2.61", "Cl1–H(l) 3.00", "Cl1–C(l) 3.36"], "structure_Å": "Cl1 0.00 0.00 2.57; Si2 -0.17 -0.52 4.55; Cl3 -1.49 0.75 5.47; Cl4 -0.84 -2.45 4.69; Si5 1.94 -0.34 5.56; Cl6 1.79 -0.73 7.56; Cl7 3.22 -1.69 4.69; Cl8 2.65 1.56 5.27; H(l) 2.47 0.70 2.06; H(l) 1.58 -2.51 2.18; C(l) -3.21 -0.50 1.71"}, "run_times": ["a search for a fragment's layers with the learned potential PET-MAD (208 atoms): 10,047 s on 16 vCPUs (AMD EPYC).", "anneals by molecular dynamics, and relaxations with a learned potential, and not DFT (128 atoms): 137 s on one shared H100.", "relaxations with a learned potential, and not DFT, 2 runs (128 to 136 atoms): 1 to 2 s each on one shared H100.", "rev-vdW-DF2 relaxation of a slab in our DFT code, 9 runs (128 to 136 atoms): 119 to 502 s each on 16 vCPUs (AMD EPYC, Intel Xeon).", "rev-vdW-DF2 single point on a slab in our DFT code, with a search for lower electronic states, 4 runs (128 to 136 atoms): 56 to 772 s each on 16 vCPUs (AMD EPYC, Intel Xeon).", "a search for a fragment's poses with the learned potential PET-MAD (104 atoms): 406 s on 16 vCPUs (AMD EPYC).", "a search for a fragment's poses among spectators with the learned potential PET-MAD (136 atoms): 375 s on 16 vCPUs (AMD EPYC).", "r²SCAN+rVV10 single point on a slab in our DFT code, with a search for lower electronic states, 2 runs (128 to 136 atoms): 270 to 537 s each on 16 vCPUs (Intel Xeon).", "optB88-vdW single point on a slab in our DFT code, with a search for lower electronic states, 2 runs (128 to 136 atoms): 45 to 126 s each on 16 vCPUs (AMD EPYC, Intel Xeon).", "RPBE single point on a slab in our DFT code, with a search for lower electronic states, 2 runs (128 to 136 atoms): 35 to 44 s each on 16 vCPUs (AMD EPYC, Intel Xeon).", "rev-vdW-DF2 force constants of an adsorbate by finite differences in our DFT code, 2 runs (136 atoms): 620 to 997 s each on 16 vCPUs (AMD EPYC, Intel Xeon)."]}